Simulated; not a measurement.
{"formula": "Al2SnTe", "space_group": "I-42d", "property": "shifts of the vibrations at Γ with pressure", "method": {"name": "harmonic modes at Γ, from force constants by displacements in r²SCAN+rVV10, in cells with 2% less and more volume, with the shape and atoms relaxed", "program": "The DFT code, with our own scripts for the modes and their slopes", "known_error": "In our tests on 14 insulators without moments, half of 62 measured slopes, all under 10 cm⁻¹ per GPa, were met within 0.4, and nine in ten within 1.1."}, "notes": ["A Grüneisen parameter is −d ln ν/d ln V, and a slope is that times the frequency over the bulk modulus, both at zero pressure and 0 K.", "In our tests, two codes' Grüneisen parameters differed by up to 0.15 for lines above 170 cm⁻¹, and mostly by up to 0.4 for those from 90 to 150, and none under 90 was compared. For a line near 90 cm⁻¹ that pressure softens fast, they were −5.9 and −4.4.", "Polar modes are taken at their transverse frequencies.", "The values leave out spin–orbit coupling.", "The remaining notes are on the crystal's structure and ground state.", "The gap in r²SCAN+rVV10 is typically 20 to 30% too narrow, by our tests.", "With spin–orbit coupling a gap in r²SCAN+rVV10 is usually too narrow, so it needn't be nearer the real one than the gap without."], "structure": {"cell": {"a": 6.21, "c": 12.451}, "sites": [["Al", "8d", 0.2336, 0.25, 0.125], ["Sn", "4a", 0, 0, 0], ["Te", "4b", 0, 0, 0.5]], "relaxed_in": "r²SCAN+rVV10", "starting_structure": "a calculated one from the Alexandria database"}, "values": {"highest_mode_slope_cm-1_per_GPa": 6.8, "highest_mode_gruneisen_parameter": 0.96, "least_gruneisen_parameter_of_modes_from_50_cm-1": -2.1, "modes": [{"frequency_cm-1": 61, "symmetry": "E", "allowed_in": "Raman and infrared", "gruneisen_parameter": -2.1, "slope_cm-1_per_GPa": -2.7, "kinetic_energy_and_motion": "Sn 43%, Te 38%, Al 19%"}, {"frequency_cm-1": 84, "symmetry": "E", "allowed_in": "Raman and infrared", "gruneisen_parameter": -0.6, "slope_cm-1_per_GPa": -1.0, "kinetic_energy_and_motion": "Sn 42%, Te 37%, Al 21%"}, {"frequency_cm-1": 86, "symmetry": "B2", "allowed_in": "Raman and infrared", "gruneisen_parameter": -0.4, "slope_cm-1_per_GPa": -0.7, "kinetic_energy_and_motion": "Sn 45%, Te 42%"}, {"frequency_cm-1": 86, "symmetry": "B1", "allowed_in": "Raman", "gruneisen_parameter": -0.6, "slope_cm-1_per_GPa": -1.0, "kinetic_energy_and_motion": "Te 44%, Sn 41%"}, {"frequency_cm-1": 125, "symmetry": "E", "allowed_in": "Raman and infrared", "gruneisen_parameter": 1.6, "slope_cm-1_per_GPa": 4.0, "kinetic_energy_and_motion": "Te 55%, Sn 44%"}, {"frequency_cm-1": 135, "symmetry": "B1", "allowed_in": "Raman", "gruneisen_parameter": 1.6, "slope_cm-1_per_GPa": 4.4, "kinetic_energy_and_motion": "Te 54%, Sn 43%"}, {"frequency_cm-1": 221, "symmetry": "E", "allowed_in": "Raman and infrared", "gruneisen_parameter": 2.34, "slope_cm-1_per_GPa": 10.7, "kinetic_energy_and_motion": "Al 77%, Te 22%; stretches Al–Te"}, {"frequency_cm-1": 230, "symmetry": "B2", "allowed_in": "Raman and infrared", "gruneisen_parameter": 2.07, "slope_cm-1_per_GPa": 9.8, "kinetic_energy_and_motion": "Al 85%, Te 15%; stretches Al–Te"}, {"frequency_cm-1": 272, "symmetry": "A2", "allowed_in": "neither Raman nor infrared", "gruneisen_parameter": 1.28, "slope_cm-1_per_GPa": 7.2, "kinetic_energy_and_motion": "Al 100%; stretches Al–Te"}, {"frequency_cm-1": 276, "symmetry": "B1", "allowed_in": "Raman", "gruneisen_parameter": 1.54, "slope_cm-1_per_GPa": 8.8, "kinetic_energy_and_motion": "Al 82%, Sn 16%; stretches Al–Te"}, {"frequency_cm-1": 278, "symmetry": "A1", "allowed_in": "Raman", "gruneisen_parameter": 1.17, "slope_cm-1_per_GPa": 6.7, "kinetic_energy_and_motion": "Al 100%; stretches Al–Te"}, {"frequency_cm-1": 279, "symmetry": "E", "allowed_in": "Raman and infrared", "gruneisen_parameter": 1.42, "slope_cm-1_per_GPa": 8.2, "kinetic_energy_and_motion": "Al 80%, Sn 15%; stretches Al–Te"}, {"frequency_cm-1": 330, "symmetry": "E", "allowed_in": "Raman and infrared", "gruneisen_parameter": 1.06, "slope_cm-1_per_GPa": 7.2, "kinetic_energy_and_motion": "Al 83%, Sn 16%"}, {"frequency_cm-1": 340, "symmetry": "A2", "allowed_in": "neither Raman nor infrared", "gruneisen_parameter": 0.91, "slope_cm-1_per_GPa": 6.4, "kinetic_energy_and_motion": "Al 100%"}, {"frequency_cm-1": 343, "symmetry": "B2", "allowed_in": "Raman and infrared", "gruneisen_parameter": 0.96, "slope_cm-1_per_GPa": 6.8, "kinetic_energy_and_motion": "Al 84%, Sn 16%"}], "bulk_modulus_GPa": 48, "percent_change_of_axes_for_1_percent_of_volume": {"a": 0.34, "c": 0.33}}, "ground_state": {"method": "r²SCAN+rVV10", "program": "dft", "energy_above_hull_meV_per_atom": 82, "magnetic_order": "none"}, "notes_on_the_results": {"notes": ["A separate calculation of its harmonic spectrum, by frozen waves, found no imaginary mode at its own wavevectors."]}, "run_times": {"this_property": ["r²SCAN+rVV10 relaxation in a fixed cell, 5 runs (8 atoms, 144 k-points): from 7 s (1 step) to 12 s (3 steps) on 16 vCPUs (AMD EPYC), summing to 49 s.", "r²SCAN+rVV10 finite-difference Γ-point phonons with their ground state, 3 runs (8 atoms, 5×5×5 k-mesh): 36 to 75 s each on 16 vCPUs, summing to 2.5 min.", "Together these used 53 vCPU-minutes."]}}